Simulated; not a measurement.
{"formula": "Ge7Si9", "space_group": "Pm", "property": "point defect", "of": {"defect": "Al on Ge's site", "site": ["Ge", "1a", 0.6266, 0, 0.6267]}, "method": {"name": "r²SCAN supercell at one k-point, searched from several starting structures in PBEsol, corrected for its size, and set against HSE06's band edges", "program": "VASP 6.6.1, with our DFT code for the band edges and the permittivity, and pydefect 0.10.1 for the correction", "known_error": "Twenty-four acceptors' levels were 0.26 eV from measured ones on average, and mostly too deep; formation energies were 0.5 eV off for Schottky and Frenkel pairs, nearly all in halides, and a like calculation of neutral oxygen vacancies was 0.8 eV off."}, "notes": ["Only the nearest neighbours are listed, so longer bonds may be left out."], "values": {"host_band_gap_eV": 0.99, "stable_charges": [0, -1], "transition_levels": [{"charges": "0/-1", "above_valence_band_eV": 0.02, "below_conduction_band_eV": 0.97, "kind": "shallow acceptor"}], "formation_energy_with_fermi_level_at_valence_band_top_eV": {"0": 0.75, "-1": 0.77}, "formation_energy_with_fermi_level_in_mid_gap_eV": 0.27, "growth_for_these_energies": {"favours_the_defect": "most", "chemical_potentials_from_elements_at_0_K_eV": {"Al": 0.0, "Ge": 0.0}, "in_equilibrium_with": ["the phases into which the crystal would decompose, in its place", "elemental Al", "elemental Ge"]}}, "structure": {"cell": {"a": 11.069, "b": 3.915, "c": 15.656, "beta": 90}, "sites": [["Ge", "1a", 0, 0, 0], ["Ge", "1a", 0.0033, 0, 0.4967], ["Ge", "1a", 0.0076, 0, 0.2487], ["Ge", "1a", 0.1261, 0, 0.6267], ["Ge", "1a", 0.1308, 0, 0.8733], ["Ge", "1a", 0.4998, 0, 0.4986], ["Ge", "1a", 0.6266, 0, 0.6267], ["Ge", "1a", 0.6306, 0, 0.3724], ["Ge", "1b", 0.253, 0.5, 0.1226], ["Ge", "1b", 0.2568, 0.5, 0.6262], ["Ge", "1b", 0.3813, 0.5, 0.2502], ["Ge", "1b", 0.3837, 0.5, 0.9964], ["Ge", "1b", 0.7574, 0.5, 0.625], ["Ge", "1b", 0.8768, 0.5, 0.2483], ["Si", "1a", 0.1286, 0, 0.1228], ["Si", "1a", 0.1329, 0, 0.3737], ["Si", "1a", 0.5038, 0, 0.7532], ["Si", "1a", 0.5066, 0, 0.2467], ["Si", "1a", 0.5094, 0, 0.9981], ["Si", "1a", 0.6292, 0, 0.123], ["Si", "1a", 0.6314, 0, 0.8745], ["Si", "1a", 1.0005, 0, 0.7511], ["Si", "1b", 0.2536, 0.5, 0.3751], ["Si", "1b", 0.2565, 0.5, 0.8725], ["Si", "1b", 0.3753, 0.5, 0.4983], ["Si", "1b", 0.3824, 0.5, 0.7516], ["Si", "1b", 0.751, 0.5, 0.1225], ["Si", "1b", 0.7534, 0.5, 0.874], ["Si", "1b", 0.7551, 0.5, 0.3749], ["Si", "1b", 0.8739, 0.5, 0.9989], ["Si", "1b", 0.8781, 0.5, 0.4972], ["Si", "1b", 0.8799, 0.5, 0.7521]], "relaxed_in": "r²SCAN", "starting_structure": "a calculated one from the Open Quantum Materials Database"}, "ground_state": {"method": "r²SCAN", "program": "our DFT code", "energy_above_hull_meV_per_atom": 9, "magnetic_order": "none"}, "notes_on_the_results": {"notes": ["Charges from +1 to −1 were calculated, in a supercell of 96 atoms whose images lie 11.1 Å apart. There, at one mean-value k-point, away from Γ, VASP relaxed ten defect structures with PBEsol, and then, with r²SCAN, the best at each charge that the defect held. A relaxation stops, often at its first step in the second functional, once it is predicted to gain under 4 meV more in the first or 8 meV in the second, and that gain is counted. One that runs out of steps may have up to 50 meV left. The size correction (after Kumagai and Oba) uses a static permittivity of 13.1. Of three sites it is on the one that is lowest at a charge of −1, by 0.09 and 0.12 eV in PBEsol. Its other charges were started only there, and on another site its levels may differ. Of the 14 sites that Ge has, only three were calculated.", "Aligned by the mean electrostatic potential, HSE06's valence-band top lies 0.20 eV below r²SCAN's, and its conduction-band bottom 0.13 eV above r²SCAN's, whose gap is 0.66 eV with the supercell's settings. Unless it is said below, a deep level stays put while those edges move, so its depth changes by that edge's shift.", "The level (0/−1) is shallow: no deeper state of its hole was found by a search that began in PBEsol, and a hydrogen-like model with a calculated band mass of 0.25 free-electron masses binds it by roughly 0.02 eV.", "At a charge of −1, it has 1 Si at 2.42 Å and 3 Ge at 2.43 Å, where Ge had 1 Si at 2.40 Å and 3 Ge at 2.44 Å.", "These energies put the crystal 9 meV per atom above its competing phases of other formulas, which is within the functional's error, so it is taken as level with them, which narrows the chemical potentials' range or fixes them.", "With the Fermi level less than 0.22 eV below the conduction-band bottom its energy is below zero, so it would form until it had pushed the Fermi level back.", "The remaining notes are on the crystal's structure and ground state.", "At its size, the gap in r²SCAN is typically 20 to 40% too narrow, by our tests, and can be under half the real one."]}, "run_times": {"this_property": ["Our DFT code, r²SCAN single point (32 atoms, 12 k-points): 28 s on 4 vCPUs (Intel Xeon).", "Our DFT code, HSE06 single point with band energies (32 atoms, 18 k-points, bands at 5 k-points): 6.2 min on 32 vCPUs (Intel Xeon).", "Our DFT code, r²SCAN single point with band energies (32 atoms, 36 k-points, bands at 4 k-points): 14 s on 16 vCPUs (Intel Xeon).", "Our DFT code, r²SCAN DFPT Γ-point phonons, permittivity and Born charges with their ground state (32 atoms, 36 k-points, 144-point k-mesh for the field's response in a reduced basis): 2.4 h on 16 vCPUs (Intel Xeon).", "Our DFT code, r²SCAN DFPT permittivity and Born charges with their ground state (32 atoms, 162 k-points, 384-point k-mesh for the density and further k-points of its own for the field's response): 10 min on 32 vCPUs (Intel Xeon).", "pydefect, finite-size charge corrections, 9 runs: 2 s each on 4 vCPUs (AMD EPYC), summing to 18 s.", "Its runs, timed or not, include those on the perfect crystal, and any on an element, but not those behind its hull of competing phases."]}}